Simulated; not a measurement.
{"formula": "Nb6FePt", "space_group": "Pm-3", "property": "orbital make-up of the electronic states", "method": {"name": "r²SCAN, with Löwdin's projections of the states", "program": "our DFT code", "known_error": "In our tests on 61 crystals, our DFT code and VASP agreed within 0.05 eV on a centre and 1 point on a share nine times in ten, but another choice of orbitals often changes a share by 10 to 60% of itself, and typically moves a centre by 0.1 eV, or by 0.3 for an early metal's d and 0.7 for a metal's p."}, "notes": ["Our DFT code projects the states on free atoms' orbitals, made orthogonal by Löwdin's method, and our own script averages over energy, so counts and shares are approximate.", "A shell's centre is the mean energy of the middle 80% of its filled states, over all its element's atoms, and its marks are the means around their 10% and 90% points. Its count includes its share of the bonds, so a formally empty shell has one too.", "Energies are from the Fermi level, and states are counted down to −12 eV, or −17 for Nb 4d. A shell may have gaps between its marks, so its centre is a mean and needn't be a level. Weight in a distant band can pull a mark far out, and the centre too.", "Densities of states are of both spins, and are converged to about 5%, except beside narrow peaks and in dips. Those at the Fermi level are averaged over about 0.1 eV, so beside a steep edge they take in its tail.", "The rest of the states lies in shells that aren't named, such as most elements' outer s, or in no orbital, as between the atoms. Most metals' empty p shells aren't projected on, so their neighbours' counts and shares take in part of that weight.", "These states are calculated without spin–orbit coupling, which would split Pt 5d.", "The remaining notes are on the crystal's structure and ground state.", "r²SCAN puts the magnetic metals Cr, Fe and Co too low in energy beside many of their compounds, so one that has been made can seem unstable, most of all where that element is among its competing phases.", "r²SCAN can give a metal moments that are too large, or that the real one lacks, and can choose the wrong order."], "structure": {"cell": {"a": 5.143}, "sites": [["Nb", "6f", 0.2471, 0, 0.5], ["Fe", "1a", 0, 0, 0], ["Pt", "1b", 0.5, 0.5, 0.5]], "relaxed_in": "r²SCAN", "starting_structure": "a calculated one, made by putting other elements into a structure from the Materials Project or the Crystallography Open Database and relaxing it with the learned potential PET-OMat"}, "values": {"filled_shells": {"Nb 4d": {"electrons_per_atom": 4.3, "centre_eV": -2.15, "lower_mark_eV": -4.6, "upper_mark_eV": -0.6}, "Fe 3d": {"electrons_per_atom": 6.6, "centre_eV": -2.63, "lower_mark_eV": -3.7, "upper_mark_eV": -0.7}, "Pt 5d": {"electrons_per_atom": 8.7, "centre_eV": -4.47, "lower_mark_eV": -5.1, "upper_mark_eV": -2.4}}, "states_at_the_fermi_level_per_eV_per_atom": 0.7, "mean_states_per_eV_per_atom_in_ranges_from_the_fermi_level": {"−1.5 to 0 eV": 1.02, "−0.3 to 0 eV": 0.9, "0 to 0.3 eV": 0.98, "0 to 1.5 eV": 0.89}, "shares_at_the_fermi_level_percent": {"Nb 4d": 75, "Fe 3d": 10, "Pt 5d": 5, "the rest": 10}, "states_at_the_fermi_level_per_eV_per_atom_of_its_element": {"Nb 4d": 0.7, "Fe 3d": 0.56, "Pt 5d": 0.3}}, "ground_state": {"method": "r²SCAN", "program": "our DFT code", "energy_above_hull_meV_per_atom": 21, "magnetic_order": "antiferromagnetic"}, "notes_on_the_results": {"notes": ["Within 1.5 eV of the Fermi level the density of states, per eV and atom and averaged over about 0.1 eV, is highest (1.41) at +0.30 eV. It stays above half of that from +0.08 to +1.23 eV. Within 1.5 eV of the Fermi level it is lowest (0.56) at −0.45 eV."]}, "run_times": {"this_property": ["Our DFT code, r²SCAN single point with density of states (16 atoms, 6×6×6 k-mesh, 11×11×11 k-mesh for the density of states, spin-polarised): 33 s on 16 vCPUs (AMD EPYC)."]}}